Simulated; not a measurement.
{"material": "amorphous SiO₂/largely crystalline HfO₂ with an oxide layer of 50% Ho and 50% Tl", "family": "dipole layers between amorphous silica and largely crystalline hafnia", "design": {"dopant": "Ho", "codopant": "Tl", "share": 50}, "added_cations_1e14_per_cm2": {"Ho": 3.63, "Tl": 3.63}, "method": "Learned potentials made this structure. NEP89 quenched the two films, and PET-MAD relaxed them, and then, with every mass set to 25 u, melted the middle of the stack at 5000 K, held it at 3200 K for 4.5 ps, cooled it to 1400 K in 9 ps and then to 100 K, and relaxed it. r²SCAN in our DFT code at 500 eV (PAW, Γ point, dipole correction) then relaxed it for up to 12 steps, towards 0.12 eV/Å. Atoms tagged 0 stayed where the potentials put them, and those tagged 2 moved as one body. The undoped stacks' and crystalline oxides' values were calculated beforehand in our DFT code, with the same PAW files. A threshold shift is the vacuum step of a blank, which is the same stack with a layer of HfO₂, less this stack's. The learned potential is poor for open 4f shells, so it melted Y in place of Ho, and only the DFT relaxation tells the two apart. There Ho is trivalent, with its 4f electrons held in the core, so their levels are left out of the gap.", "check_against_measurements": "This method missed its check: for six elements, differences between mean shifts were 0.32 V off, where 0.25 was allowed and predicting no change gives 0.44. That supports a large change's direction, and not its size. The other quantities are unchecked. No measured shift was compared for Ho. No measured shift was compared for Tl.", "limits": "There is no silicon channel, gate metal or fixed charge, and the layer was put at the interface by hand. The potentials have no explicit long-range electrostatics. PET-MAD's energies favour large dipoles more than r²SCAN's do, so it probably exaggerates differences between layers. The slab's free faces can set its gap. The melt's height is fixed by an assumed volume for each oxide, which the added thickness mostly repeats.", "note": "This is one small glass. Its step scatters from glass to glass by 0.6 to 1.2 V, depending on the layer, so only the mean of many is a prediction. A state's shares are as our DFT code divides it among the atoms, and another division would give other shares.", "caution": "Some of these results are doubtful; see the notes after them.", "zero_of_the_shifts": "The blank only adds HfO₂ to HfO₂, which should shift nothing, yet its vacuum step lies 0.26 ± 0.05 V from that of the stack with no layer, for an unknown cause. So the zero of these shifts is unsure by about that much, and those from the blank were mostly more negative than the measured ones.", "threshold_shift_of_all_cells_V": {"mean": -0.807, "standard_error": 0.076, "cells": 126, "mean_from_the_stack_with_no_layer": -0.536}, "r2SCAN": {"vacuum_step_hafnia_less_silica_eV": -1.868, "slab_gap_eV": 3.248, "highest_filled_state_shares": {"O": 0.95, "Si": 0.02, "Hf": 0.0, "Ho": 0.02, "Tl": 0.01}, "lowest_empty_state_shares": {"O": 0.39, "Si": 0.0, "Hf": 0.61, "Ho": 0.0, "Tl": 0.0}, "threshold_shift_V": 0.592, "largest_force_left_eV_per_angstrom": 0.091, "dopants": {"Ho": {"effective_coordination_number": 5.27, "oxygen_bond_angstrom": 2.229, "share_of_its_oxygens_on_Si": 0.47, "share_of_its_oxygens_on_Hf": 0.58}, "Tl": {"effective_coordination_number": 3.63, "oxygen_bond_angstrom": 2.663, "share_of_its_oxygens_on_Si": 0.62, "share_of_its_oxygens_on_Hf": 0.54}}, "Si_O_Si_bridges": 42, "oxygens_on_one_Si": 12, "O_O_bonds": 0}, "structure_from_the_learned_potentials": {"cell_angstrom": [10.5, 10.5, 29.0], "elements": "O O O O O O Si O Si Si Si O O O O O Si Si Si O O O O O O Si Si Si O O O Si O O O O Si O O O O Si O O O O Si Si O O Si Si O O Si O O O O O Si Si Si Si O O O Si O O O Si O O Hf O O Hf Hf Hf O O O Hf O O O O Hf O O O Hf O O Hf O O O O Hf O Hf O O Hf O O O O O O Hf Hf Hf O Hf Hf O O O Hf Hf O Hf O O O Hf O Hf O O O O O O O O Hf Hf O O Hf Ho O Ho O O Tl O O Ho Tl O Tl Tl Ho O O", "tags": "0100011001001011101011011001110111101000011011110111000011000001101010102222111211211221221221212221112212222111221111111222111212112121212222111111111111111111", "positions_angstrom": [[2.609, 7.785, 8.121], [8.082, 5.106, 11.474], [5.663, 5.964, 8.338], [4.306, 8.141, 6.173], [8.296, 1.01, 6.01], [6.055, 6.674, 11.75], [7.553, 0.525, 11.11], [8.242, 5.737, 7.333], [5.286, 4.387, 8.272], [9.508, 4.372, 11.359], [10.488, 8.053, 6.287], [6.395, 3.799, 7.263], [1.63, 2.666, 12.596], [2.153, 3.563, 5.553], [5.479, 3.766, 9.735], [0.879, 9.768, 9.579], [2.599, 3.601, 11.671], [8.825, 5.439, 5.847], [1.214, 8.183, 9.062], [3.838, 4.085, 7.61], [4.606, 1.273, 9.815], [2.641, 4.983, 12.529], [0.274, 1.742, 5.843], [6.662, 1.919, 11.291], [10.286, 2.275, 14.395], [6.728, 1.001, 6.34], [0.624, 3.317, 6.087], [2.342, 9.971, 15.382], [7.732, 6.921, 9.596], [8.979, 0.599, 10.374], [6.477, 1.127, 7.968], [5.635, 0.289, 9.058], [9.949, 4.214, 9.811], [6.598, 10.101, 10.155], [4.102, 2.95, 11.749], [6.797, 8.0, 7.357], [0.756, 3.444, 9.257], [1.538, 8.068, 5.769], [9.853, 0.628, 8.038], [2.889, 5.972, 6.098], [6.051, 10.086, 5.916], [1.217, 5.59, 13.173], [0.738, 1.889, 9.711], [4.785, 4.361, 5.193], [3.698, 9.478, 16.315], [2.09, 3.9, 10.134], [0.11, 1.967, 12.851], [10.37, 0.545, 9.532], [9.567, 6.902, 5.549], [0.06, 5.338, 12.08], [8.132, 8.798, 13.078], [7.532, 6.625, 11.178], [9.976, 4.324, 5.518], [4.895, 9.647, 8.238], [7.15, 6.618, 8.15], [6.222, 2.207, 5.356], [2.494, 9.477, 13.86], [1.332, 7.546, 10.509], [7.487, 4.775, 5.084], [0.604, 3.731, 7.642], [3.409, 4.463, 6.076], [5.507, 8.925, 6.919], [6.265, 3.812, 5.642], [5.238, 2.492, 10.697], [0.812, 4.847, 14.538], [0.049, 7.833, 7.939], [9.496, 2.905, 12.044], [2.859, 7.511, 6.538], [8.488, 7.801, 11.839], [9.984, 9.557, 5.938], [7.7, 10.282, 12.534], [9.77, 0.587, 6.431], [9.026, 3.565, 21.902], [2.033, 8.816, 21.909], [7.276, 10.229, 22.387], [3.776, 1.17, 23.916], [2.07, 0.441, 18.307], [3.804, 9.778, 18.262], [1.893, 1.485, 19.926], [5.528, 2.316, 23.49], [0.219, 0.47, 12.349], [7.544, 2.526, 19.552], [3.782, 8.861, 23.867], [8.568, 7.904, 15.691], [9.08, 4.99, 18.306], [2.029, 6.094, 22.099], [7.279, 6.42, 23.911], [2.42, 3.219, 19.045], [7.278, 4.979, 22.386], [2.029, 3.566, 21.905], [8.422, 6.049, 15.309], [5.531, 3.563, 21.903], [3.777, 10.228, 22.39], [5.611, 5.63, 18.187], [9.028, 8.814, 21.905], [7.105, 4.104, 18.331], [0.279, 6.42, 23.914], [5.526, 0.842, 22.102], [7.278, 1.171, 23.912], [0.377, 3.454, 16.787], [0.532, 4.148, 18.58], [3.492, 4.107, 16.372], [9.027, 2.317, 23.487], [3.779, 3.611, 23.861], [3.811, 5.822, 20.237], [2.03, 7.565, 23.491], [2.028, 0.843, 22.101], [0.277, 1.171, 23.914], [3.78, 6.418, 23.912], [5.184, 3.16, 18.846], [0.297, 5.361, 20.303], [3.82, 0.578, 20.24], [0.278, 10.23, 22.39], [3.778, 4.979, 22.385], [9.076, 6.631, 19.535], [7.489, 3.432, 16.602], [5.687, 1.541, 19.897], [3.771, 4.518, 18.188], [0.154, 7.808, 19.857], [5.651, 0.385, 18.267], [7.214, 0.114, 20.331], [5.529, 7.566, 23.487], [2.028, 2.316, 23.489], [0.277, 8.862, 23.865], [5.688, 6.726, 19.89], [5.217, 8.417, 18.89], [7.265, 5.365, 20.234], [9.028, 0.84, 22.099], [1.907, 6.83, 19.974], [5.526, 8.814, 21.902], [7.157, 9.364, 18.458], [8.916, 0.026, 18.349], [5.529, 6.091, 22.097], [0.035, 2.505, 19.623], [7.276, 8.862, 23.862], [2.512, 8.368, 18.885], [7.278, 3.613, 23.863], [1.089, 9.23, 16.164], [0.275, 3.613, 23.86], [0.278, 4.981, 22.387], [9.029, 7.566, 23.49], [9.029, 6.093, 22.099], [0.32, 0.106, 20.318], [9.031, 1.2, 19.921], [1.919, 3.028, 15.25], [1.468, 7.11, 13.485], [0.91, 8.915, 12.481], [1.945, 5.68, 18.303], [7.075, 8.955, 16.571], [4.081, 7.649, 10.806], [7.472, 7.83, 19.766], [9.484, 8.81, 14.009], [9.252, 4.016, 15.456], [2.708, 6.935, 15.657], [9.184, 7.774, 17.705], [5.737, 0.117, 15.035], [5.823, 6.006, 14.108], [0.4, 9.329, 18.223], [2.457, 1.056, 15.479], [7.048, 8.249, 14.124]]}, "structure_after_r2SCAN": {"cell_angstrom": [10.5, 10.5, 29.0], "elements": "O O O O O O Si O Si Si Si O O O O O Si Si Si O O O O O O Si Si Si O O O Si O O O O Si O O O O Si O O O O Si Si O O Si Si O O Si O O O O O Si Si Si Si O O O Si O O O Si O O Hf O O Hf Hf Hf O O O Hf O O O O Hf O O O Hf O O Hf O O O O Hf O Hf O O Hf O O O O O O Hf Hf Hf O Hf Hf O O O Hf Hf O Hf O O O Hf O Hf O O O O O O O O Hf Hf O O Hf Ho O Ho O O Tl O O Ho Tl O Tl Tl Ho O O", "tags": "0100011001001011101011011001110111101000011011110111000011000001101010102222111211211221221221212221112212222111221111111222111212112121212222111111111111111111", "positions_angstrom": [[2.609, 7.785, 8.121], [8.2, 5.114, 11.508], [5.663, 5.964, 8.338], [4.306, 8.141, 6.173], [8.296, 1.01, 6.01], [6.194, 6.712, 11.829], [7.648, 0.495, 11.092], [8.242, 5.737, 7.333], [5.286, 4.387, 8.272], [9.638, 4.395, 11.423], [10.488, 8.053, 6.287], [6.395, 3.799, 7.263], [1.819, 2.763, 12.54], [2.153, 3.563, 5.553], [5.555, 3.739, 9.712], [0.961, 9.79, 9.523], [2.764, 3.674, 11.583], [8.825, 5.439, 5.847], [1.24, 8.184, 9.049], [3.838, 4.085, 7.61], [4.676, 1.243, 9.869], [2.806, 5.11, 12.35], [0.274, 1.742, 5.843], [6.77, 1.895, 11.289], [10.637, 2.329, 14.409], [6.728, 1.001, 6.34], [0.624, 3.317, 6.087], [2.774, 9.947, 15.266], [7.746, 6.895, 9.593], [9.09, 0.591, 10.407], [6.477, 1.127, 7.968], [5.675, 0.264, 9.061], [10.103, 4.272, 9.88], [6.689, 10.084, 10.127], [4.249, 3.005, 11.752], [6.797, 8.0, 7.357], [0.843, 3.459, 9.243], [1.538, 8.068, 5.769], [9.853, 0.628, 8.038], [2.889, 5.972, 6.098], [6.051, 10.086, 5.916], [1.436, 5.652, 13.138], [0.804, 1.903, 9.673], [4.785, 4.361, 5.193], [4.152, 9.495, 16.201], [2.232, 3.89, 10.05], [0.335, 2.019, 12.845], [10.442, 0.555, 9.504], [9.567, 6.902, 5.549], [0.154, 5.345, 12.218], [8.413, 8.779, 13.01], [7.638, 6.622, 11.179], [9.976, 4.324, 5.518], [4.895, 9.647, 8.238], [7.15, 6.618, 8.15], [6.222, 2.207, 5.356], [2.897, 9.45, 13.738], [1.369, 7.585, 10.515], [7.487, 4.775, 5.084], [0.604, 3.731, 7.642], [3.409, 4.463, 6.076], [5.507, 8.925, 6.919], [6.265, 3.812, 5.642], [5.35, 2.478, 10.695], [1.283, 4.883, 14.545], [0.049, 7.833, 7.939], [9.655, 2.917, 12.092], [2.859, 7.511, 6.538], [8.642, 7.791, 11.754], [9.984, 9.557, 5.938], [7.819, 10.229, 12.511], [9.77, 0.587, 6.431], [9.652, 3.611, 21.829], [2.659, 8.862, 21.836], [7.902, 10.276, 22.315], [4.402, 1.216, 23.844], [2.661, 0.422, 18.217], [4.378, 9.758, 18.142], [2.509, 1.462, 19.836], [6.154, 2.363, 23.417], [0.469, 0.534, 12.321], [8.15, 2.505, 19.474], [4.407, 8.907, 23.795], [9.202, 7.956, 15.593], [9.693, 4.946, 18.216], [2.655, 6.14, 22.027], [7.905, 6.466, 23.839], [3.037, 3.202, 18.977], [7.903, 5.026, 22.313], [2.654, 3.612, 21.832], [9.018, 6.1, 15.287], [6.157, 3.609, 21.83], [4.403, 10.275, 22.318], [6.191, 5.615, 18.098], [9.653, 8.86, 21.833], [7.688, 4.098, 18.291], [0.905, 6.466, 23.841], [6.152, 0.888, 22.029], [7.904, 1.217, 23.839], [0.983, 3.416, 16.74], [1.152, 4.126, 18.518], [4.019, 3.998, 16.266], [9.653, 2.363, 23.414], [4.405, 3.658, 23.789], [4.426, 5.834, 20.18], [2.656, 7.611, 23.419], [2.654, 0.89, 22.028], [0.903, 1.218, 23.842], [4.406, 6.464, 23.84], [5.782, 3.147, 18.773], [0.924, 5.366, 20.218], [4.428, 0.554, 20.16], [0.904, 10.277, 22.317], [4.404, 5.026, 22.313], [9.702, 6.639, 19.398], [7.998, 3.459, 16.546], [6.288, 1.532, 19.807], [4.362, 4.473, 18.048], [0.773, 7.804, 19.793], [6.231, 0.382, 18.177], [7.822, 0.118, 20.258], [6.155, 7.612, 23.415], [2.654, 2.363, 23.417], [0.903, 8.908, 23.792], [6.292, 6.72, 19.786], [5.815, 8.404, 18.78], [7.879, 5.382, 20.15], [9.654, 0.887, 22.027], [2.529, 6.809, 19.881], [6.152, 8.86, 21.83], [7.737, 9.389, 18.409], [9.545, -0.005, 18.31], [6.155, 6.138, 22.024], [0.654, 2.491, 19.56], [7.901, 8.909, 23.789], [3.101, 8.356, 18.782], [7.904, 3.66, 23.791], [1.54, 9.166, 16.058], [0.901, 3.659, 23.788], [0.904, 5.027, 22.314], [9.654, 7.612, 23.418], [9.655, 6.139, 22.027], [0.942, 0.098, 20.245], [9.653, 1.192, 19.852], [2.382, 3.02, 15.126], [1.622, 7.182, 13.46], [1.227, 8.999, 12.398], [2.574, 5.659, 18.209], [7.777, 9.036, 16.522], [4.253, 7.796, 11.038], [8.086, 7.824, 19.654], [9.851, 8.879, 13.797], [9.797, 4.062, 15.523], [3.13, 6.925, 15.455], [9.866, 7.724, 17.615], [6.303, 0.146, 15.029], [6.425, 5.86, 14.212], [0.99, 9.306, 18.171], [2.807, 1.032, 15.356], [7.494, 8.184, 14.18]]}, "notes_on_the_results": {"known_limit": "Where our DFT code holds a lanthanide's 4f shell in the core, it uses pslibrary's PAW files with an added f projector. That projector was set by agreement with VASP, so a repeat in VASP isn't wholly independent. "}, "run_times": ["melt and quench of 2 cells with the learned potential PET-MAD, 64 runs (160 atoms): 2,707 to 10,926 s each on 4 vCPUs (AMD EPYC, Intel Xeon).", "r²SCAN relaxation in our DFT code, 126 runs (160 atoms): 123 to 1,698 s each on 16 vCPUs (AMD EPYC, Intel Xeon).", "HSE06 single point in our DFT code, 4 runs (160 atoms): 469 to 783 s each on 16 vCPUs (AMD EPYC, Intel Xeon)."]}